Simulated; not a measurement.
{"formula": "MnPd4Zn5", "space_group": "P4/mmm", "property": "magnetic moments under pressure", "method": {"name": "r²SCAN, from cells of slightly less and more volume with the shape and atoms relaxed, at 0 K", "program": "dft", "known_error": "In our tests of r²SCAN on three strongly magnetic metals, the net moment's fall with pressure was within 12% of the measured one in two of them, but three times too small in YFe₂, and in 29 crystals whose d ln m/d ln V was 1 or more, another meta-GGA found no magnetic order in half, and typically differed by a factor of two in the rest."}, "notes": ["The remaining notes are on the crystal's structure and ground state.", "r²SCAN can give a metal moments that are too large, or that the real one lacks, and can choose the wrong order."], "caution": "Some of these results are doubtful; see the notes after them.", "structure": {"cell": {"a": 3.078, "c": 14.797}, "sites": [["Mn", "1a", 0, 0, 0], ["Pd", "2g", 0, 0, 0.2], ["Pd", "2g", 0, 0, 0.4004], ["Zn", "1d", 0.5, 0.5, 0.5], ["Zn", "2h", 0.5, 0.5, 0.1027], ["Zn", "2h", 0.5, 0.5, 0.3]], "relaxed_in": "r²SCAN", "starting_structure": "a calculated one from the Alexandria database"}, "values": {"log_moment_slope_with_log_volume": 0.63, "hydrostatic_bulk_modulus_GPa": 139}, "ground_state": {"method": "r²SCAN", "program": "dft", "energy_above_hull_meV_per_atom": 20, "magnetic_order": "antiferromagnetic"}, "notes_on_the_results": {"notes": ["With 2% less and more volume (steps of 0.02 in ln V), and the shape and atoms relaxed, in the same magnetic order, the pressure changes by +2.91 and −2.63 GPa, which is a bulk modulus of 139 GPa. Each 1% of volume changes a by 0.32% and c by 0.36%.", "The integral of the spin density's size, which is 0.46 μB per atom, changes by −1.30% when squeezed and by +1.21% when stretched, so d ln m/d ln V is 0.63.", "In this method a strain lowers the structure's energy, so it is mechanically unstable, and these results are for it with its symmetry kept.", "The remaining notes are on the crystal's structure and ground state.", "Against the structure on which the magnetic orders were first compared, the lowest one's relaxation strains the crystal by up to 2.7% and shifts atoms by up to 0.05 Å."]}, "run_times": {"this_property": ["r²SCAN relaxation in a fixed cell, 7 runs (20 atoms, 324 k-points, spin-polarised): from 16 s (2 steps) to 57 s (3 steps) on 16 vCPUs, summing to 4.2 min."]}}